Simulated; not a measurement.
{"formula": "RbCePo2", "space_group": "P6_3/mmc", "property": "a calculation that gave no result", "of": {"calculation": "the phonons' Boltzmann equation", "settings": {"functional": "r2SCAN", "temperature": 300, "grain": 100}}, "method": {"name": "the phonons' Boltzmann equation, for the crystal as relaxed in r²SCAN+rVV10", "program": "dft"}, "notes": ["The remaining notes are on the crystal's structure and ground state.", "One compound that might be among its lowest competing phases, Ce₁₀Po₁₉ (structure by analogy, space group P4_2/n, with 58 atoms in its primitive cell), went uncalculated, so the energy above the hull may be too low.", "Nearly all the compounds of Po from which the hull is built are copies of like elements' compounds, so a missing competing phase is likelier than usual.", "r²SCAN leaves the 4f electron of trivalent Ce at the Fermi level, which can make an insulator a metal. A partly filled 4f shell has several states in r²SCAN, and a calculation can end in one that is up to 0.1 eV per atom above the lowest.", "r²SCAN+rVV10 can choose the wrong magnetic order, or give one to a crystal that really has none."], "caution": "The crystal's structure or ground state is in some doubt; see the notes after the results.", "structure": {"cell": {"a": 4.728, "c": 17.349}, "sites": [["Rb", "2c", "1/3", "2/3", 0.25], ["Ce", "2a", 0, 0, 0], ["Po", "4f", "1/3", "2/3", 0.6051]], "relaxed_in": "r²SCAN+rVV10", "starting_structure": "a calculated one, made by putting other elements into a structure from the Materials Project or the Crystallography Open Database, with its cell estimated from like compounds, by learned potentials and a fit to DFT's volumes"}, "ground_state": {"method": "r²SCAN+rVV10", "program": "dft", "energy_above_hull_meV_per_atom": 0, "magnetic_order": "antiferromagnetic", "kind_of_order_is_decided_in_this_method": false}, "notes_on_the_results": {"notes": ["The conductivity isn't settled, since in 2 of the first 2 pairs of displaced supercells the electrons settled with other magnetic moments than the crystal's at rest.", "The remaining notes are on the crystal's structure and ground state.", "The magnetic order is undecided, since the states that were compared may fill their orbitals differently.", "Relaxing the crystal in its magnetic order failed or led to another order, so its structure is not its own minimum.", "The ground state's band edges weren't searched for again with spin–orbit coupling, so its gap with that may be too wide.", "Beside the open 4f shell of trivalent Ce, the gap in r²SCAN+rVV10 usually opens at the 4f levels, and one of this size was typically a third of HSE06's in our tests."]}, "run_times": {"this_calculation": ["Drawing of randomly displaced supercells: 1 s on 4 vCPUs (AMD EPYC).", "r²SCAN+rVV10 single point, with its SCF unconverged, 5 runs (spin-polarised): from 24 min (48 atoms, 4 k-points) to 93 min (80 atoms, 2 k-points) on 16 vCPUs (Intel Xeon), summing to 5.0 h.", "r²SCAN+rVV10 single point, 3 runs (spin-polarised): from 3.3 h to 4.0 h (both of those: 48 atoms, 4 k-points) on 32 vCPUs (Intel Xeon), summing to 11 h.", "r²SCAN+rVV10 single point, out of memory (80 atoms, 2 k-points, spin-polarised): 3 s on 16 vCPUs (Intel Xeon).", "Together these used 428 vCPU-hours."]}}